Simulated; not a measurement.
{"formula": "Sc2GaF9", "space_group": "P-3m1", "property": "refractive index and optical absorption", "method": {"name": "r²SCAN by independent particles, moved to HSE06's gap, without excitons, local fields, phonons or spin–orbit coupling", "program": "dft", "known_error": "In our tests on 54 crystals with direct gaps over 1.2 eV, it missed the refractive index measured below the gap by 3% on average, while Abbe numbers were about a quarter too high, and absorption near the edge was often only half the measured."}, "notes": ["The onsets rest on HSE06's gap, which is too narrow in such halides, and leave out excitons, which lower a real edge and so take back part of that error. In our tests on five, that gap lay from 1.5 eV under the measured edge of absorption to 0.3 above it.", "The remaining notes are on the crystal's structure and ground state.", "The gap of a halide in r²SCAN is typically 25 to 35% too narrow, by our tests."], "structure": {"cell": {"a": 5.568, "c": 6.831}, "sites": [["Sc", "2d", "1/3", "2/3", 0.3244], ["Ga", "1a", 0, 0, 0], ["F", "3f", 0.5, 0, 0.5], ["F", "6i", 0.1603, 0.8397, 0.1582]], "relaxed_in": "r²SCAN", "starting_structure": "a calculated one, made by putting other elements into a structure from the Materials Project or the Crystallography Open Database and relaxing it with the learned potential PET-OMat"}, "values": {"refractive_index_at_long_wavelengths": 1.41, "electronic_permittivity": 1.99, "refractive_index_at_589_nm": 1.42, "birefringence_at_long_wavelengths": 0.001, "birefringence_at_589_nm": 0.001, "abbe_number": 83, "onset_of_direct_absorption_at_1_per_μm_eV": 9.26, "onset_above_band_gap_eV": 0.18, "onset_of_direct_absorption_at_10_per_μm_eV": 9.46, "direct_absorption_at_589_nm_per_μm": 0, "efficiency_of_an_ideal_solar_cell_0.5_μm_thick_by_direct_absorption_percent": 0.0}, "ground_state": {"method": "r²SCAN", "program": "dft", "energy_above_hull_meV_per_atom": 5, "magnetic_order": "none"}, "notes_on_the_results": {"notes": ["Every transition is moved up by 1.85 eV, which makes the least direct gap 9.11 eV, as in HSE06. The band gap in HSE06 is 9.08 eV, and without phonons nothing is absorbed between the two.", "The transition across r²SCAN's least direct gap, at A, is forbidden or nearly so: its Kane energy 2|p|²/m is under 0.01 eV. The first transition at that point whose mean Kane energy is 1 eV or more lies 0.46 eV higher.", "The polarisations' onsets lie close together: their spread, from where one reaches 1 per μm to where all do, is 0.06 eV.", "Up to 16 eV, the mean ε₂, smoothed, has 5 peaks, of which the lowest in energy and the most prominent are 3.4 at 9.9 eV, 2.3 at 10.8 eV, 2.6 at 12.4 eV and 2.8 at 13.4 eV."]}, "run_times": {"this_property": ["HSE06 single point with band energies (12 atoms, 36 k-points, bands at 3 k-points): 13 s on 16 vCPUs (AMD EPYC).", "r²SCAN single point with independent-particle optics, 2 runs (12 atoms, 100 k-points): 10 s (1 k-point for the optics, 39 empty bands) and 5.2 min (55 empty bands) on 4 vCPUs (AMD EPYC).", "Together these used 25 vCPU-minutes."]}}